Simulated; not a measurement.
{"film": "amorphous In–Ga–Zn oxide (In:Ga:Zn = 3:1:1)", "defect": "one N in place of an O", "series": "N atoms in place of O in amorphous In–Ga–Zn oxide (In:Ga:Zn = 3:1:1), from site to site", "method": "Plane-wave PAW DFT in our DFT code, at the one k-point (¼, ¼, ¼) and at the film's own fixed lattice. r²SCAN found the structures, with the middle of a smooth cutoff at 330 eV in the searches and then at 540 eV. HSE06, DD-PBE0 and HISS are single points at those structures, at 510 eV. DD-PBE0 has 1/ε∞ = 0.26 of exact exchange, by the film's calculated ε∞, and HISS is a double range-separated hybrid. An even number of electrons was relaxed without spin, and then tested for a lower magnetic state in r²SCAN, but not in the hybrids. \"HSE06, relaxed\" is no single point, but has each structure converged again in HSE06. At each charge DFT relaxed starting structures about the site. Where a first round of those gave a form of the wanted sort, with an even number of electrons, a learned potential proposed more. The lowest form of that sort was taken, which needn't be the lowest in the cell. Where hops were searched, it then settled, step by step, into any lower minimum that it reaches with its charge kept, either over less than 0.2 eV or, if that minimum is no hop away, by a way no higher than its lowest hop. The film wasn't annealed about it. At −1 it's the ion N³⁻ at the chosen O's site, or within 2.5 Å of it. At 0 that N has one hole, and at +1 it's bonded to a neighbouring O, wherever the two then lie. A lone N with two holes, or one that is bonded to several O, wasn't searched. A single hole counts as trapped if two atoms have at least 0.45 of its spin in r²SCAN, by Hirshfeld's moments. r²SCAN tends to spread a hole, and to distort the film too little about it. It may find none where a hybrid would, and the hybrids' single points may bind one too weakly. That, or a missed form, would make the correlation energy U too low. A formation energy has the Fermi level at the same method's conduction edge, counts N from ½N₂ and O from ½O₂ at rest, and has Kumagai and Oba's correction for a charge's images. A level (q/q′) is the Fermi level at which those charges' lowest forms tie. Unless they say otherwise, levels are counted from the same method's conduction edge in the perfect cell, with its atoms at rest, so a positive one is in the band. The valence edge is that cell's highest filled level, and a level under it means that the holes would rather be in the band. Two charges' forms may lie at different places, and what is calculated from both then includes the energy of that move. The edges are from a 2×2×2 mesh through Γ. Electrons that spread over more than a quarter of the atoms are the band's, and give no value. Atoms' charges and spins, lengths and harmonic wavenumbers are r²SCAN's, the last with all but the defect's own atoms held. A free energy adds the ideal gases, those atoms' modes and an O₂'s spin states, less the chosen O's three modes for each O of the film that those atoms include or replace, and no other change in the film's vibrations or edges. To see whether the glass itself had relaxed, each of r²SCAN's forms was undone and relaxed, which can miss a gain. A form one hop away wasn't, and may include one. It's the end of a hop that was recorded, and others may end lower. In, Ga and Zn count as bonded to O, F or N within 2.65, 2.35 and 2.5 Å, and to Cl within 0.35 more. Two anions are bonded within 2.1 Å, or 2.3 with Cl. A metal's count of O leaves out an added O₂. Its bond to O is broken or made if it passes that length by 0.15 Å on both sides. Coordinates are in Å from the middle of the defect's anions, or from the O that has most of a lone hole, as are a form's distances to the chosen site and to other forms. The film's change leaves out any atom that is added or taken out, with its bonds.", "film's_making": "The film is modelled by 8 cubic, periodic and stoichiometric cells of 168 atoms, with no surface and no hydrogen of their own. A learned potential cooled each from a melt, at 10 K/ps from 1,900 to 700 K, at no pressure. r²SCAN relaxed the cells to zero pressure, though a cube keeps a shear stress of about 1 GPa, and aged them: it put a vacancy (neutral, and +2) or a proton at each O, or a hydride beside each metal atom, relaxed, undid that and relaxed again, and kept any form that was over 0.04 eV lower with no O–O or metal–metal bond. A wider search can still find lower ones. A sputtered or ALD film isn't made so, and its structure may differ.", "known_errors": "At 30 sites of ten such defects in three compositions, r²SCAN's search was repeated with up to twice the starts and other random shakes. Of their 55 forms, 51 kept their energy within 0.05 eV. The other four differed by 0.3 to 0.5 eV (20 to 35% of r²SCAN's mean gap), two each way, so a search can miss a lower form. In cells four times as large, relaxed again in r²SCAN at the lower cutoff and with no new search, 55 formation energies moved by 0.13 eV, and 39 levels by 0.12 (root mean squares; both about 9% of that gap). Those of charged added O, of two holes and of two trapped electrons moved by up to 0.5. At the same structures, 16 r²SCAN levels differed in VASP by 0.04 eV, and 47 formation energies by 0.08 (root mean squares; 3 and 6% of that gap). From each method's conduction edge, 27 two-electron levels of added O, and of N, F or Cl in an O's place, lay on average 0.60 eV higher in r²SCAN than in the RPA with G₀W₀'s edge, and 0.42 higher in HSE06 (20 and 14% of G₀W₀'s gap). DD-PBE0's and HISS's differed from the RPA's by 2 and 4% of it (root mean squares).", "lab_check": "No energy or level of this defect in an amorphous film was compared with a measurement, so those and their trends with composition are unchecked. In crystals, the enthalpies of making Zn₃N₂, GaN and InN from their metals' oxides and N₂, with O₂ given off, were compared with measured ones, at 298 K and with r²SCAN's harmonic modes. HSE06's were 8% too low (0.39 eV for each N; a root mean square), which misses our bar of 0.2 eV, DD-PBE0's 8%, r²SCAN's 6% and HISS's 3%. HSE06's changes between metals were off by 22% of the measured changes, within our bar of 50%. In crystalline ZnO, the (0/−1) level's depth under the conduction edge was compared with a measured optical threshold. HSE06's was 45% too shallow (0.95 eV), which misses our bar of 0.3 eV, r²SCAN's 72%, DD-PBE0's 30% and HISS's 27%, though a threshold can overstate a level's depth. There HSE06 puts most of the neutral form's hole on N, as is observed. The level's change between oxides is unchecked. HSE06's gap of amorphous InGaZnO₄ is 21% under measured ones, and DD-PBE0's and HISS's are 8 to 9% over.", "cell": {"atoms": "In42 Ga14 Zn14 O98", "side_Å": 13.01, "film's_density_g/cm³": 6.27}, "site": "cell 1, site 95 (In2Zn), an O that was chosen at random, apart from its cell's others", "that_O_in_the_perfect_film": {"its_metals_(and_how_many_O_each_has)": "Zn at 1.91 Å (4 O), In at 2.02 Å (6 O), In at 2.03 Å (6 O)", "Bader_charge_e": -1.26, "electron's_potential_energy_over_the_mean_at_O_eV": 0.26, "atoms_within_3.5_Å_of_it_xyz": "O 0.00 0.00 0.00; Zn -0.15 0.74 -1.76; In -0.91 -1.77 -0.32; In -0.54 1.00 1.68; O 1.32 -2.31 0.04; O 1.26 2.47 0.86; O 1.37 -0.35 -2.55; O -1.44 -0.63 -2.45; O -2.12 2.08 0.66; O 1.01 0.02 2.93; O -3.00 -1.11 0.11; O -0.31 2.65 -1.85; In 2.15 -1.49 1.98; In 2.78 -1.22 -1.28; Zn 2.91 1.40 0.71; O -1.80 -0.52 2.79; Zn -3.35 0.75 -0.10; O 3.36 -0.45 0.51"}, "cell's_gap_eV": {"r²SCAN": 1.2, "HSE06": 2.21, "DD-PBE0": 3.0, "HISS": 3.12, "HSE06, relaxed": 2.32}, "calculated_static_permittivity_in_the_correction": 13.9, "charges": [{"charge": "+1", "starting_structures": "42", "it_is": "N bonded to an O", "bonds": ["O–N at 1.538 Å"], "its_anions": [{"atom": "O", "its_metals_(and_how_many_O_each_has)": "Zn at 2.14 Å (5 O), In at 2.15 Å (5 O), In at 2.27 Å (5 O)", "Bader_charge_e": -0.91}, {"atom": "N", "its_metals_(and_how_many_O_each_has)": "Ga at 2.03 Å (4 O), In at 2.24 Å (4 O), In at 2.47 Å (5 O)", "Bader_charge_e": -0.92}], "from_the_chosen_site_Å": 2.97, "film's_change": {"furthest_move": "O by 2.43 Å", "move_over_0.5_Å": "3 O", "bonds_broken": "4 In–O and 3 Ga–O", "bonds_made": "2 In–O and 2 Zn–O"}, "atoms_within_3.5_Å_xyz": "O -0.31 0.69 -0.12; N 0.31 -0.69 0.12; In 1.77 1.39 -0.69; Ga -1.16 -2.08 -0.03; In -1.70 0.79 1.52; In 1.49 -0.39 1.99; Zn -1.11 0.88 -2.10; O -1.14 -1.01 -2.26; O 1.19 0.56 -2.41; In 0.98 -1.50 -2.12; O -2.47 -0.99 0.78; O -0.06 0.77 2.89; O 3.05 0.35 0.61; O 1.11 2.99 0.38; O 0.35 -3.14 -0.77", "its_own_atoms'_wavenumbers_cm⁻¹": [748, 555, 508, 412, 372, 264], "highest_filled_Kohn–Sham_level,_where_it's_over_the_valence_edge_and_lies_at_the_defect,_from_the_conduction_edge_eV": {"r²SCAN": -0.75, "HSE06": -1.62, "DD-PBE0": -2.4, "HISS": -2.44, "HSE06, relaxed": -1.6}, "formation_energy_eV": {"r²SCAN": 5.02, "HSE06": 5.09, "DD-PBE0": 5.45, "HISS": 5.59, "HSE06, relaxed": 5.11}, "of_which_the_images'_correction_in_r²SCAN_eV": 0.07, "to_add_for_a_free_energy_eV": {"against": "1 bar of N₂ and 0.2 bar of O₂", "100 °C": -0.09}}, {"charge": "0", "starting_structures": "7, of which 2 shared their charge with a band, or had no bond to hold it", "its_anions": [{"atom": "N", "its_metals_(and_how_many_O_each_has)": "Zn at 1.91 Å (3 O), In at 2.04 Å (5 O), In at 2.05 Å (5 O)", "Bader_charge_e": -1.1, "spin": 0.77}], "atoms_with_at_least_0.1_of_the_hole's_spin": [{"atom": "N", "its_metals_(and_how_many_O_each_has)": "Zn at 1.91 Å (3 O), In at 2.04 Å (5 O), In at 2.05 Å (5 O)", "Bader_charge_e": -1.1, "spin": 0.77, "is_the_defect's_own_atom": true}], "from_the_chosen_site_Å": 0.11, "film's_change": {"furthest_move": "In by 0.07 Å"}, "atoms_within_3.5_Å_xyz": "N 0.00 0.00 0.00; Zn -0.01 0.70 -1.78; In -0.82 -1.85 -0.30; In -0.44 0.94 1.77; O 1.44 -2.31 0.07; O -1.35 -0.64 -2.48; O -2.01 2.02 0.70; O 1.50 -0.41 -2.55; O 1.42 2.48 0.88; O -2.92 -1.17 0.14; O -0.20 2.62 -1.84; O 1.14 -0.03 3.00; Zn -3.24 0.69 -0.08; O -1.70 -0.58 2.85; In 2.27 -1.54 2.03; In 2.92 -1.24 -1.26; Zn 3.04 1.38 0.76", "formation_energy_eV": {"r²SCAN": 4.67, "HSE06": 4.7, "DD-PBE0": 4.71, "HISS": 4.76, "HSE06, relaxed": 4.7}}, {"charge": "−1", "starting_structures": "25", "it_is": "a nitride ion", "its_anions": [{"atom": "N", "its_metals_(and_how_many_O_each_has)": "Zn at 1.93 Å (3 O), In at 2.05 Å (4 O), In at 2.07 Å (5 O), In at 2.15 Å (4 O)", "Bader_charge_e": -1.51}], "from_the_chosen_site_Å": 0.17, "film's_change": {"furthest_move": "In by 1.01 Å", "move_over_0.5_Å": "1 In and 1 Zn", "bonds_broken": "2 In–O and 1 Zn–O", "bonds_made": "1 Zn–O"}, "atoms_within_3.5_Å_xyz": "N 0.00 0.00 0.00; Zn -0.50 0.77 -1.70; In -1.07 -1.75 -0.08; In -0.54 0.97 1.74; In 1.91 -0.72 -0.67; O 1.21 -2.40 0.52; O 1.23 -0.33 -2.56; O 1.33 2.45 1.06; O -1.65 -0.59 -2.44; O -2.16 2.10 0.79; O -0.39 2.69 -1.70; O 0.98 0.01 3.12; O -3.15 -1.11 0.24; Zn 3.00 1.38 1.06; Zn -3.40 0.76 0.03; O 2.76 1.67 -1.32; O 3.36 -0.56 0.76; O -1.85 -0.52 2.92", "its_own_atoms'_wavenumbers_cm⁻¹": [685, 596, 528], "highest_filled_Kohn–Sham_level,_where_it's_over_the_valence_edge_and_lies_at_the_defect,_from_the_conduction_edge_eV": {"r²SCAN": -0.89, "HSE06": -1.84, "DD-PBE0": -2.62, "HISS": -2.66, "HSE06, relaxed": -1.97}, "formation_energy_eV": {"r²SCAN": 4.46, "HSE06": 4.15, "DD-PBE0": 3.82, "HISS": 3.91, "HSE06, relaxed": 4.1}, "of_which_the_images'_correction_in_r²SCAN_eV": 0.08, "to_add_for_a_free_energy_eV": {"against": "1 bar of N₂ and 0.2 bar of O₂", "100 °C": -0.05}}], "between_the_charges'_forms_in_r²SCAN_Å": {"+1 and 0": 2.9, "+1 and −1": 3.1, "0 and −1": 0.2}, "levels_from_the_conduction_edge_eV": {"(+1/−1)": {"r²SCAN": -0.28, "HSE06": -0.47, "DD-PBE0": -0.81, "HISS": -0.84, "HSE06, relaxed": -0.51}, "(+1/0)": {"r²SCAN": -0.35, "HSE06": -0.39, "DD-PBE0": -0.74, "HISS": -0.84, "HSE06, relaxed": -0.41}, "(0/−1)": {"r²SCAN": -0.21, "HSE06": -0.56, "DD-PBE0": -0.89, "HISS": -0.84, "HSE06, relaxed": -0.6}}, "those_levels_over_the_valence_edge_eV": {"(+1/−1)": {"r²SCAN": 0.91, "HSE06": 1.74, "DD-PBE0": 2.19, "HISS": 2.28, "HSE06, relaxed": 1.81}, "(+1/0)": {"r²SCAN": 0.84, "HSE06": 1.83, "DD-PBE0": 2.26, "HISS": 2.28, "HSE06, relaxed": 1.91}, "(0/−1)": {"r²SCAN": 0.99, "HSE06": 1.66, "DD-PBE0": 2.11, "HISS": 2.27, "HSE06, relaxed": 1.71}}, "correlation_energy_U,_the_second_electron's_level_less_the_first's_eV": {"r²SCAN": 0.14, "HSE06": -0.17, "DD-PBE0": -0.15, "HISS": -0.01, "HSE06, relaxed": -0.19}, "stablest_of_these_charges_at_the_conduction_edge,_before_any_hop": {"r²SCAN": "−1", "HSE06": "−1", "DD-PBE0": "−1", "HISS": "−1", "HSE06, relaxed": "−1"}, "those_methods_agree_on_it": true, "formation_energy_of_this_site's_bare_vacancy,_before_any_settling_elsewhere,_by_charge_eV": {"0": {"r²SCAN": 2.85, "HSE06": 2.68, "DD-PBE0": 2.73, "HISS": 3.17, "HSE06, relaxed": 2.66}}, "energy_of_filling_it_from_½N₂,_with_electrons_at_the_conduction_edge_eV": {"from charge 0 to −1": {"r²SCAN": 1.61, "HSE06": 1.47, "DD-PBE0": 1.09, "HISS": 0.74, "HSE06, relaxed": 1.44}}, "note_on_the_runs": "A run of rough relaxations has up to four, with the time of all and the steps of the longest.", "run_times": ["rough r²SCAN relaxations of a search, in our DFT code, 29 runs (168 atoms): 77 to 1,426 s each on 4 vCPUs (AMD EPYC, Intel Xeon).", "relaxations with a learned potential, and not DFT, 2 runs (168 atoms): 6 s each on one shared H100.", "r²SCAN relaxation and single point, in our DFT code, 4 runs (168 atoms): 212 to 320 s each on 8 vCPUs (AMD EPYC, Intel Xeon).", "single points in HSE06, DD-PBE0, HISS, with the search for lower states, in our DFT code, 3 runs (168 atoms): 44 to 93 s each on one H100.", "HSE06 relaxation and single point, in our DFT code, 3 runs (168 atoms): 25 to 47 s each on one H100.", "r²SCAN force constants by finite differences, in our DFT code, 3 runs (168 atoms): 251 to 740 s each on 8 vCPUs (AMD EPYC, Intel Xeon).", "the molecule N₂ in each method, with its modes, in our DFT code (2 atoms): 130 s on 8 vCPUs (AMD EPYC).", "the molecule O₂ in each method, in our DFT code (2 atoms): 46 s on one H200.", "rough r²SCAN relaxations of a search, in our DFT code (168 atoms): 60 s on 8 vCPUs (AMD EPYC).", "r²SCAN relaxation and single point, in our DFT code (168 atoms): 18 s on one H200.", "single points in HSE06, DD-PBE0, HISS, with the search for lower states, in our DFT code (168 atoms): 39 s on one H200.", "HSE06 relaxation and single point, in our DFT code (168 atoms): 21 s on one H200.", "single points in r²SCAN, HSE06, DD-PBE0, HISS, with the search for lower states, in our DFT code (168 atoms): 128 s on one H200.", "single points in HSE06, with the search for lower states, in our DFT code (168 atoms): 41 s on one H200."]}